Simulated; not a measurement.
{"material": "amorphous As₄₃Se₅₇", "family": "infrared chalcogenide glasses", "design": {"base": "As", "second": "Se", "second_percent": 57, "third": null, "third_percent": 0, "fourth": null, "fourth_percent": 0}, "nominal_atomic_percent": {"As": 43.0, "Se": 57.0}, "method": "A learned potential (a NEP) cooled 6 melts of about 100 atoms (starting temperature 1200 K) at 0.7 K/ps, under 0.3 GPa, and another, PET-MAD, annealed them. r²SCAN+rVV10 then relaxed each glass's atoms and volume at 0 K. The melts were cooled under a load, which was chosen to bring six trial glasses near their measured densities. So fast a quench leaves more disorder than a real glass has, and the composition may really crystallise or unmix. The cells were relaxed in r²SCAN+rVV10 at one k-point, without spin, first by VASP and then more tightly by our DFT code, which moved a cell's atoms by up to 2.10 Å. The density, the neighbours, the spectrum and HSE06's levels are our DFT code's, of the cells as it left them. The moduli, the formation energy and any dielectric constant are VASP's, of the cells as VASP had left them. A cell counts as relaxed if no force is over 0.15 eV/Å. A learned potential proposes how the ions follow a strain or a field, and directions in which it slides are pinned. That can leave one cell's modulus a fifth too high. The moduli are Voigt's averages, an upper bound. Neighbours are counted within 0.4 Å of the sum of their covalent radii but not across four-membered rings, and their means are over the atoms. The mean bond length averages each kind of bond's median. The formation energy is from the elements' crystals and molecules, whose runs had their own cutoff and k-meshes, with no correction. The electrons' responses are plain r²SCAN's. The spectrum is our DFT code's, of independent electrons on a 2×2×2 mesh, with the empty bands raised by HSE06's shift. Tauc's line is fitted where α is 100,000 to 400,000 per cm. The index is at 1550 nm, from that spectrum alone. The index leaves out the defects' absorption, below the Tauc gap or under 0.25 eV in r²SCAN. From that cut up to the foot of the range of Tauc's fit, or to 0.2 eV above the cut if that is higher, ε₂ is capped by a curve of Tauc's form, (1 − cut/E)², which is scaled to meet the spectrum there, so that ε₂ falls to zero with no step. That shape is a choice. The index's standard error holds the cut and the cap still. A nearly gapless cell's index can be a fifth from the others'. The gap between a cell's HSE06 levels is left out where its gap at Γ in r²SCAN+rVV10 is under 0.25 eV, as such a cell may have a lower state with spin. In plain r²SCAN the mean gap of the cells whose HSE06 gaps are given is 1.12 eV at Γ, but 1.06 eV on the spectrum's mesh, so a gap at Γ can overstate a cell's band gap.", "check_against_measurements": {"summary": "Against measurements on chalcogenide films and glasses, this method's mean error, and its root-mean-square error in a change, were: density 3% low and 4% (32 cases, and 1 with no value); Young's modulus 14% low and 20% (32 cases); index 7% high and 11% (18 cases); dielectric constant κ 4% high and 24% (8 cases, and 2 with no value); Tauc gap 22% low and 29% (27 cases). Over amorphous materials of all sorts, they were 1% high and 2% for 50 bond lengths, and 1% high and 13% for 53 coordination numbers. Between like materials the Tauc gap did no better than predicting no change. There were too few cases to judge dielectric constant κ. No formation energy or thermal conductivity was compared. The check didn't have the cap on the spectrum, or our DFT code's relaxation, spectra and levels, so the errors with those are untested.", "properties": {"density": {"bar": "met", "least_change_taken_as_resolved": "10%"}, "Young's modulus": {"bar": "missed, with an error in a change of 20%, against a bar of 13% and 44% for predicting no change", "least_change_taken_as_resolved": "22%"}, "refractive index": {"bar": "missed, with an error in a change of 11%, against a bar of 3.5% and 22% for predicting no change", "least_change_taken_as_resolved": "13%"}, "mean bond length": {"bar": "missed, with an error in a change of 2.7% among films, against a bar of 2% and 22% for predicting no change", "least_change_taken_as_resolved": "4%"}, "mean coordination number": {"bar": "missed, with an error in a change of 13% (15% among films), against a bar of 10% and 69% for predicting no change", "least_change_taken_as_resolved": "17%"}}, "failed": {"Tauc gap, between like materials": "an error in a change of 29%, against a bar of 9% and 24% for predicting no change"}}, "density_g_per_cm3": {"mean": 4.431, "standard_error": 0.016, "cells": 6}, "youngs_modulus_gpa": null, "refractive_index": {"mean": 2.872, "standard_error": 0.013, "cells": 6}, "static_dielectric_constant": {"mean": 12.403, "standard_error": 0.103, "cells": 2}, "tauc_gap_ev": {"mean": 1.54, "standard_error": 0.03, "cells": 6}, "mean_coordination": {"mean": 2.433, "standard_error": 0.006, "cells": 6}, "mean_bond_length_angstrom": {"mean": 2.428, "standard_error": 0.001, "cells": 6}, "formation_energy_ev_per_atom": {"mean": -0.03, "standard_error": 0.003, "cells": 6}, "reuss_lower_bound_on_youngs_modulus_gpa": null, "neighbours": {"As": {"As": {"number": 0.434, "median_distance_angstrom": 2.512}, "Se": {"number": 2.578, "median_distance_angstrom": 2.422}}, "Se": {"As": {"number": 1.944, "median_distance_angstrom": 2.422}, "Se": {"number": 0.053, "median_distance_angstrom": 2.36}}}, "spectrum": {"note": "Near and below the gap it includes the defect states that so fast a quench leaves. There one cell's transition can dominate, and so coarse a mesh can exaggerate it. Points that those lowest transitions dominate are left out.", "photon_energy_ev": [1.0, 1.5, 2.0, 2.5, 3.0, 3.5, 4.0, 4.5], "epsilon_2": [0.412, 0.316, 1.809, 5.017, 7.926, 9.494, 10.116, 10.04]}, "each_cells_hse06_gap_between_levels_at_gamma_ev": [1.801, 1.598, null, 1.36, 1.3, 1.655], "hse06_shift_of_the_spectrum_ev": 0.464, "each_cells_refractive_index": [2.831, 2.878, 2.911, 2.868, 2.9, 2.846], "notes_on_the_results": {"why_null": "Values of youngs_modulus_gpa and reuss_lower_bound_on_youngs_modulus_gpa that aren't known to be sound are left out.", "remarks": ["Cell 1 gave no response to a field. As VASP had left it, its Born charges missed their sum rule by over 0.1 e an atom, as a stalled run's can, and it is left out.", "Cell 3 gave no response to a field. As VASP had left it, its gap in r²SCAN is under 0.25 eV, which is too narrow for a finite field.", "HSE06's highest filled and lowest empty levels at Γ may be a defect's.", "HSE06's shift is how much further apart it puts the six levels on each side of the gap, on average, than r²SCAN does.", "Tauc's line is fitted to the cells' mean r²SCAN spectrum of independent electrons, raised by HSE06's shift, where α is 100,000 to 400,000 cm⁻¹.", "The cells that have a spectrum have a mean density of 4.431 g/cm³.", "The index depends on the place and the shape of its cut. With a linear ramp from 0.2 eV below the cut to 0.2 eV above it, in place of the cap, it would be 2.877."]}, "run_times": ["melt and quench on a learned NEP in LAMMPS, and an anneal on PET-MAD-S 1.6, 6 runs (98 to 102 atoms): 964 to 1,169 s each on 4 vCPUs (AMD EPYC).", "r²SCAN+rVV10 relaxation in our DFT code, 6 runs (98 to 102 atoms): 85 to 245 s each on 8 vCPUs (AMD EPYC).", "r²SCAN optical spectrum and HSE06 levels in our DFT code, 6 runs (98 to 102 atoms): 137 to 229 s each on 16 vCPUs (AMD EPYC, Intel Xeon)."]}